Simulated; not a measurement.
{"formula": "La3GaGe", "space_group": "Pmmn", "property": "optical response and colour of a metal", "method": {"name": "r²SCAN", "program": "dft", "known_error": "In our tests on 21 metals, its reflectance near 633 nm missed the measured one by 4 percentage points in the median, but by 19 to 28 in copper, TiN and AuAl₂, and in an earlier test by 38 in VN."}, "notes": ["The spectrum is that of independent particles, without local fields or spin–orbit coupling. The free electrons' damping isn't calculated, but taken as 0.1 eV. The transitions between bands are smeared by 0.1 eV, and their lifetimes, which would smooth peaks and dips, are left out.", "A reflectance is a flat surface's at normal incidence, and the colour is that of its mirror reflection in daylight. They and ε are means over polarisations. The film is free-standing and has that mean ε, and the sunlight is AM1.5G. The sphere is far smaller than the wavelength, and a value for a range is a mean over photon energy.", "r²SCAN misplaces the f levels of La, so the transitions from or to them are unreliable.", "The lowest plasmon is taken as the first energy at which ε₁ rises through zero with an ε₂ under 2, or under 5 if that zero is sharp. The strongest peak of energy loss can lie far higher. Over 8 eV ε₁ often grazes zero, so the plasmon can be many eV wide, and another zero could have counted. Its energy hasn't been tested against measurement."], "structure": {"origin_choice": 2, "cell": {"a": 4.697, "b": 9.123, "c": 6.844}, "sites": [["La", "2a", 0.25, 0.25, 0.2411], ["La", "4e", 0.25, 0.0488, 0.743], ["Ga", "2b", 0.25, 0.75, 0.0649], ["Ge", "2b", 0.25, 0.75, 0.4511]], "relaxed_in": "r²SCAN", "starting_structure": "a calculated one from the Alexandria database"}, "values": {"unscreened_plasma_energy_of_free_electrons_eV": 2.11, "least_unscreened_plasma_energy_over_polarisations_eV": 1.35, "polarisation_of_plasmon_and_onset": "along c", "lowest_plasmon_eV": 12.19, "interband_onset_eV": null, "reflectance_percent": {"450 nm": 50, "550 nm": 52, "633 nm": 51, "650 nm": 52}, "permittivity_at_633_nm": {"ε1": 0.11, "ε2": 18}, "interband_ε2": {"0.5 eV": 60, "0.75 eV": 44, "1 eV": 31, "1.25 eV": 27, "1.5 eV": 22, "2 eV": 17, "3 eV": 9.8, "5 eV": 8.8}, "colour_CIELAB": {"L*": 77, "a*": -1, "b*": 2, "C*": 2}, "sunlight_absorbed_by_an_opaque_piece_percent": 44, "daylight_through_a_10_nm_film_percent": 27, "width_of_hyperbolic_range_eV": 0.0, "absorption_of_a_small_sphere_in_water_um2_per_um3": {"400 to 700 nm": 19, "700 to 1350 nm": 6.0}, "mean_interband_ε2_from_800_to_2500_nm": 35}, "ground_state": {"method": "r²SCAN", "program": "dft", "energy_above_hull_meV_per_atom": 77, "magnetic_order": "none"}, "notes_on_the_results": {"notes": ["The free electrons' plasma energy is 2.11 eV (1.4 along a, 2.3 along b and 2.5 along c). The plasmon is given for light polarised along c, where the crystal conducts best. That polarisation's ε₁ first rises through zero at 1.94 eV, but with an ε₂ of 15 that is too damped to count as a plasmon. The lowest zero that is sharp, or has little loss, is the plasmon at 12.19 eV.", "For light polarised along c, the ε₂ of the transitions between bands is already over 1 at 0.3 eV, the lowest energy that is looked at, so no onset is given. A clear window, in which it stays under 1 just above the plasmon, is looked for only where the plasmon lies under 5 eV.", "At 633 nm, by axis, ε is 2.1 + 18i along a, −1.9 + 19i along b and 0.13 + 15i along c. Depending on the polarisation, it reflects 50% along a, 55% along b and 49% along c, a contrast of 6 points.", "The absorption of a small sphere of it in water has no strong, clear peak between 0.5 and 5 eV, but rises to 57 μm² per μm³ by 5 eV. The sphere's plasmon needs ε₁ near −3.5 and a small ε₂.", "From 2.91 eV to 5.04 eV, ε₁ is negative for one polarisation and positive for another, and that is the widest of several such stretches. But to count as hyperbolic it has to be larger in size than ε₂ in both, and no such range is 0.05 eV wide. Within that stretch it comes nearest at 3.24 eV, where ε is 1.8 + 9.8i along a, −1.1 + 8.9i along b and −2.1 + 9.3i along c."]}, "run_times": {"this_property": ["r²SCAN single point with independent-particle optics (10 atoms, 210 k-points, 105-point k-mesh for the optics, 213 bands, k·p interpolation between the k-points): 3.0 min on 4 vCPUs (AMD EPYC)."]}}